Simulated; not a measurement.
{"formula": "Sr2HgO2At2", "space_group": "C2/m", "property": "refractive index and optical absorption", "method": {"name": "r²SCAN+rVV10 by independent particles, moved to HSE06's gap, without excitons, local fields, phonons or spin–orbit coupling", "program": "dft", "known_error": "In our tests on 54 crystals with direct gaps over 1.2 eV, it missed the refractive index measured below the gap by 3% on average, while Abbe numbers were about a quarter too high, and absorption near the edge was often only half the measured."}, "notes": ["If p, d or f levels of Hg and At form a band edge, spin–orbit coupling mixes them, which can shrink the spread between polarisations.", "The onsets share the error of HSE06's gap. We have no test against measurement on compounds of Po or At, and in our tests on 56 of Tl, Pb or Bi, HSE06 without spin–orbit coupling missed the measured gap by 0.5 eV on average, and was usually too wide.", "The remaining notes are on the crystal's structure and ground state.", "Nearly all the compounds of At from which the hull is built are copies of like elements' compounds, so a missing competing phase is likelier than usual.", "Spin–orbit coupling, left out unless a result names it, is strong in At. In our r²SCAN tests it raised four astatides' formation energies by 0.2 eV per At atom, lowered KAtF₄'s by as much, and narrowed the astatides' gaps by up to 0.9 eV.", "The gap in r²SCAN+rVV10 is typically 20 to 30% too narrow, by our tests.", "With spin–orbit coupling a gap in r²SCAN+rVV10 is usually too narrow, so it needn't be nearer the real one than the gap without."], "caution": "Some of these results are doubtful; see the notes after them.", "values": {"refractive_index_at_long_wavelengths": 2.19, "electronic_permittivity": 4.79, "refractive_index_at_589_nm": 2.28, "refractive_index_at_589_nm_by_polarisation": {"along b": 2.25, "at 54° from a": 2.25, "at 20° from c": 2.36}, "birefringence_at_long_wavelengths": 0.094, "birefringence_at_589_nm": 0.11, "abbe_number": 17, "onset_of_direct_absorption_at_1_per_μm_eV": 3.45, "onset_above_band_gap_eV": 0.53, "onset_of_direct_absorption_at_10_per_μm_eV": 4.17, "direct_absorption_at_589_nm_per_μm": 0, "efficiency_of_an_ideal_solar_cell_0.5_μm_thick_by_direct_absorption_percent": 1.2}, "structure": {"cell": {"a": 12.215, "b": 4.249, "c": 8.741, "beta": 123.48}, "sites": [["Sr", "4i", 0.2023, 0, 0.7942], ["Hg", "2a", 0, 0, 0], ["O", "4i", 0.1871, 0, 0.0644], ["At", "4i", 0.4221, 0, 0.6396]], "relaxed_in": "r²SCAN+rVV10", "starting_structure": "a guess, made by putting other elements into another crystal's structure, with its cell estimated from like compounds, by learned potentials and a fit to DFT's volumes"}, "ground_state": {"method": "r²SCAN+rVV10", "program": "dft", "energy_above_hull_meV_per_atom": 0, "magnetic_order": "none"}, "notes_on_the_results": {"notes": ["Every transition is moved up by 0.52 eV, which makes the least direct gap 3.37 eV, as in HSE06. The band gap in HSE06 is 2.92 eV, and without phonons nothing is absorbed between the two.", "The transition across r²SCAN+rVV10's least direct gap, at Γ, is allowed: its Kane energy 2|p|²/m is 1.84 eV, as a mean over polarisations.", "Some polarisation reaches 1 per μm at 3.38 eV, and at 3.87 eV all of them do, a spread of 0.49 eV. The first polarisation lies along b and the last perpendicular to the ab plane, 90° apart.", "Up to 10 eV, the mean ε₂, smoothed by 0.1 eV, has peaks of 4.4 at 4.6 eV and 11 at 6.9 eV.", "Sunlight (AM1.5G) offers 2.3 mA/cm² above the band gap of 2.92 eV, of which a film 500 nm thick on a mirror, with no reflection at its front, absorbs 0.5 by direct transitions. With only the radiative loss of a perfect absorber with that gap, a film's efficiency would be 1.2%. With so indirect a gap a real film also absorbs with a phonon's help, as silicon does, and could be far more efficient.", "Spin–orbit coupling, which is left out, narrows the least direct gap by 0.76 eV, and may move the onsets by as much. The Abbe number would be lower, with the edge so near to blue light. A solar cell's efficiency could be far from this one."]}, "run_times": {"this_property": ["HSE06 single point with band energies (7 atoms, 72 k-points, bands at 4 k-points): 37 s on 16 vCPUs (Intel Xeon).", "r²SCAN+rVV10 single point with independent-particle optics, 2 runs (7 atoms, 108 k-points): 40 s (1 k-point for the optics, 26 empty bands) and 8.7 min (45 empty bands, k·p interpolation between the k-points) on 4 vCPUs (Intel Xeon).", "Together these used 47 vCPU-minutes."]}}